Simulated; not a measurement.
{"material": "amorphous Zr₉₁Zn₉ oxide", "family": "optical oxide films and glasses", "design": {"base": "Zr", "second": "Zn", "second_percent": 9, "third": null, "third_percent": 0, "fourth": null, "fourth_percent": 0}, "nominal_atomic_percent": {"O": 65.64, "Zn": 3.09, "Zr": 31.27}, "method": "One cell of this glass, which learned potentials quenched from the melt and DFT then relaxed. One cell's values scatter about the glass's. Springs kept the hot anions from pairing. So fast a quench leaves more disorder than a real glass has, and the composition may really crystallise or unmix. VASP then calculated the cells in r²SCAN+rVV10 at one k-point, without spin. A cell counts as relaxed if no force is over 0.15 eV/Å. A learned potential proposes how the ions follow a strain or a field, and directions in which it slides are pinned. That can leave one cell's modulus a fifth too high. The moduli are Voigt's averages, an upper bound. Neighbours are counted within 1.32 times the cation's usual distance to its three nearest anions, and their means are over the cations. The mean bond length averages each kind of bond's median. The formation energy is from the elements' crystals and molecules, whose runs had their own cutoff and k-meshes, with no correction. The electrons' responses are plain r²SCAN's. The spectrum is of independent electrons on a finer mesh, with the empty bands raised by HSE06's shift. Tauc's line is fitted where α is 30,000 to 200,000 per cm, and no gap is given where it ends well below the cells' lowest transitions. The index is at 633 nm, from ε∞ in a finite field, with that spectrum's dispersion.", "check_against_measurements": {"summary": "Against measurements on dense films and bulk glasses of oxides and oxynitrides, this method's mean error, and its root-mean-square error in a change, were: density 1% low and 5% (45 cases); Young's modulus 18% low and 21% (29 cases); index 1% high and 3% (34 cases); dielectric constant κ 3% low and 37% (76 cases); Tauc gap 13% low and 23% (31 cases, and 1 with no value). Over amorphous materials of all sorts, they were 1% high and 2% for 50 bond lengths, and 1% high and 13% for 53 coordination numbers. No formation energy or thermal conductivity was compared.", "properties": {"density": {"bar": "met", "least_change_taken_as_resolved": "12%"}, "Young's modulus": {"bar": "missed, with an error in a change of 21% (23% among films), against a bar of 11% and 64% for predicting no change", "least_change_taken_as_resolved": "26%"}, "refractive index": {"bar": "missed, with an error in a change of 4.1% among films, against a bar of 3.5% and 19% for predicting no change", "least_change_taken_as_resolved": "7%"}, "dielectric constant κ": {"bar": "missed, with an error in a change of 37% (45% among films), against a bar of 15% and 90% for predicting no change", "least_change_taken_as_resolved": "57%"}, "Tauc gap": {"bar": "missed, with an error in a change of 23%, against a bar of 9% and 39% for predicting no change", "least_change_taken_as_resolved": "26%"}, "mean bond length": {"bar": "missed, with an error in a change of 2.7% among films, against a bar of 2% and 22% for predicting no change", "least_change_taken_as_resolved": "4%"}, "mean coordination number": {"bar": "missed, with an error in a change of 13% (15% among films), against a bar of 10% and 69% for predicting no change", "least_change_taken_as_resolved": "17%"}}}, "known_limit": "In the comparison with measurements, five of nine films with much La or Zr had a calculated κ of 1.6 to 1.8 times the measured one, though two of LaLuO₃ had a third too little. So a rise in κ that comes from adding either may not be real.", "atoms_in_the_cell": {"O": 65, "Zn": 3, "Zr": 31}, "density_g_per_cm3": 5.424, "youngs_modulus_gpa": 135.519, "mean_coordination": 6.353, "mean_bond_length_angstrom": 2.112, "formation_energy_ev_per_atom": -3.55, "static_dielectric_constant": 22.347, "refractive_index": 2.162, "tauc_gap_ev": 5.185, "bulk_modulus_gpa": 142.204, "shear_modulus_gpa": 50.523, "electronic_dielectric_constant": 4.518, "hse06_gap_between_levels_at_gamma_ev": 5.062, "failures": [], "structure_from_the_learned_potential": {"cubic_cell_side_angstrom": 10.767, "positions_angstrom": {"O": [[7.623, 7.867, 6.832], [0.941, 2.535, 10.298], [5.998, 0.778, 1.882], [6.292, 6.454, 5.006], [8.781, 8.876, 9.107], [0.84, 0.621, 5.809], [5.274, 1.558, 6.874], [3.747, 3.738, 1.252], [10.679, 5.438, 8.775], [4.882, 10.433, 10.492], [8.62, 7.568, 3.96], [2.753, 2.889, 5.659], [4.227, 1.605, 4.005], [5.958, 5.325, 10.554], [7.505, 10.4, 5.29], [2.453, 10.063, 4.062], [5.214, 3.928, 3.635], [0.572, 5.012, 6.031], [0.489, 7.704, 3.464], [0.826, 2.782, 7.59], [3.07, 8.461, 9.274], [2.758, 1.117, 0.985], [3.594, 6.193, 10.523], [10.102, 9.977, 4.356], [8.912, 5.513, 6.597], [3.871, 9.226, 1.803], [10.351, 10.746, 8.233], [7.116, 1.558, 10.135], [0.376, 7.994, 8.946], [6.537, 6.221, 2.055], [9.462, 0.527, 10.743], [7.832, 6.568, 8.988], [7.101, 10.667, 8.259], [9.007, 3.119, 9.051], [7.978, 9.966, 1.907], [4.981, 2.864, 9.755], [5.855, 8.679, 3.23], [4.297, 4.554, 6.833], [1.013, 1.936, 2.965], [5.017, 9.646, 7.95], [3.423, 6.684, 2.761], [1.509, 8.03, 0.573], [8.495, 1.583, 3.394], [9.383, 7.752, 0.893], [0.123, 10.036, 1.63], [6.795, 4.01, 5.62], [8.887, 4.891, 3.719], [4.957, 8.899, 5.553], [5.359, 6.943, 7.951], [6.496, 8.302, 10.678], [2.711, 6.37, 7.802], [3.182, 1.16, 8.894], [0.648, 5.132, 3.262], [8.599, 4.844, 0.25], [6.455, 4.313, 8.286], [9.833, 2.703, 1.322], [8.734, 1.778, 6.894], [10.499, 7.732, 6.149], [2.616, 7.805, 5.374], [0.986, 5.388, 0.473], [10.098, 2.83, 5.079], [1.224, 10.571, 10.092], [2.154, 9.725, 7.089], [2.678, 4.222, 9.037], [6.81, 3.145, 1.523]], "Zn": [[4.625, 5.705, 1.372], [10.237, 3.438, 3.175], [5.836, 10.62, 6.257]], "Zr": [[2.2, 1.343, 4.389], [4.931, 3.071, 5.595], [1.036, 9.189, 5.396], [9.237, 0.919, 5.089], [8.024, 1.338, 1.502], [4.568, 5.244, 8.96], [9.576, 8.91, 2.667], [2.176, 4.345, 7.005], [9.587, 7.168, 7.939], [6.923, 5.064, 3.678], [1.381, 0.695, 7.93], [5.897, 9.603, 1.422], [1.54, 6.514, 2.121], [10.384, 4.12, 10.376], [7.051, 8.447, 4.894], [1.79, 6.65, 9.669], [10.254, 6.154, 4.654], [0.595, 1.183, 1.073], [6.867, 5.701, 6.883], [7.077, 3.648, 10.124], [3.619, 8.232, 7.252], [4.938, 2.478, 2.261], [9.835, 3.588, 6.893], [3.011, 2.689, 10.392], [2.945, 9.724, 0.043], [3.835, 8.497, 3.798], [5.314, 0.9, 8.931], [6.744, 8.58, 8.624], [10.371, 9.269, 10.346], [7.662, 6.642, 0.367], [8.706, 0.969, 8.8]]}}, "structure_relaxed_by_dft": {"cubic_cell_side_angstrom": 10.755, "positions_angstrom": {"O": [[7.608, 7.84, 6.816], [0.944, 2.532, 10.295], [5.984, 0.782, 1.883], [6.293, 6.423, 4.947], [8.765, 8.867, 9.101], [0.818, 0.626, 5.822], [5.283, 1.55, 6.865], [3.729, 3.789, 1.225], [10.644, 5.409, 8.743], [4.867, 10.42, 10.476], [8.64, 7.586, 3.95], [2.748, 2.872, 5.67], [4.214, 1.574, 4.006], [5.965, 5.331, 10.535], [7.515, 10.372, 5.293], [2.453, 10.048, 4.077], [5.14, 3.903, 3.62], [0.574, 5.006, 6.025], [0.501, 7.696, 3.456], [0.831, 2.779, 7.599], [3.05, 8.45, 9.247], [2.81, 1.182, 1.032], [3.619, 6.24, 10.49], [10.113, 9.976, 4.345], [8.89, 5.498, 6.571], [3.864, 9.216, 1.813], [10.357, 10.7, 8.287], [7.1, 1.559, 10.133], [0.377, 7.979, 8.928], [6.531, 6.225, 2.048], [9.458, 0.533, 0.003], [7.819, 6.565, 8.987], [7.092, 10.644, 8.26], [9.003, 3.106, 9.059], [7.976, 9.96, 1.899], [4.979, 2.877, 9.749], [5.85, 8.662, 3.221], [4.306, 4.539, 6.844], [0.976, 1.906, 2.989], [5.003, 9.64, 7.943], [3.423, 6.673, 2.759], [1.514, 8.02, 0.566], [8.467, 1.577, 3.406], [9.382, 7.761, 0.883], [0.162, 10.024, 1.621], [6.778, 3.982, 5.578], [8.868, 4.904, 3.684], [4.957, 8.88, 5.553], [5.35, 6.931, 7.923], [6.484, 8.298, 10.662], [2.702, 6.365, 7.763], [3.186, 1.194, 8.865], [0.659, 5.121, 3.258], [8.591, 4.842, 0.262], [6.481, 4.312, 8.271], [9.821, 2.708, 1.326], [8.759, 1.752, 6.921], [10.489, 7.717, 6.146], [2.614, 7.782, 5.367], [0.985, 5.39, 0.456], [10.046, 2.846, 5.09], [1.262, 10.59, 10.1], [2.151, 9.721, 7.076], [2.657, 4.274, 9.052], [6.775, 3.167, 1.562]], "Zn": [[4.617, 5.712, 1.367], [10.225, 3.444, 3.182], [5.831, 10.596, 6.239]], "Zr": [[2.185, 1.326, 4.402], [4.91, 3.051, 5.571], [1.026, 9.168, 5.393], [9.233, 0.918, 5.1], [8.007, 1.35, 1.521], [4.578, 5.246, 8.945], [9.587, 8.912, 2.654], [2.175, 4.349, 7.0], [9.565, 7.154, 7.926], [6.896, 4.985, 3.613], [1.385, 0.702, 7.935], [5.896, 9.595, 1.42], [1.544, 6.505, 2.106], [10.369, 4.115, 10.377], [7.052, 8.415, 4.872], [1.798, 6.634, 9.633], [10.239, 6.136, 4.644], [0.602, 1.186, 1.083], [6.841, 5.685, 6.832], [7.068, 3.654, 10.109], [3.611, 8.224, 7.233], [4.862, 2.45, 2.234], [9.819, 3.589, 6.923], [3.003, 2.715, 10.374], [2.949, 9.678, 0.05], [3.835, 8.477, 3.798], [5.307, 0.899, 8.92], [6.734, 8.563, 8.611], [10.381, 9.268, 10.315], [7.664, 6.645, 0.367], [8.699, 0.951, 8.815]]}}, "run_times": ["melt and quench on the learned potential PET-MAD-S 1.6 (with VASP's single points, to correct its pressure), 6 runs (99 atoms): 5,848 to 8,076 s each on 4 vCPUs (AMD EPYC).", "r²SCAN+rVV10 relaxation in VASP, 6 runs (99 atoms): 771 to 1,476 s each on 16 vCPUs (AMD EPYC, Intel Xeon).", "r²SCAN response to a field in VASP, 4 runs (99 atoms): 1,077 to 1,528 s each on 16 vCPUs (AMD EPYC, Intel Xeon).", "r²SCAN+rVV10 force constants in VASP, 4 runs (99 atoms): 791 to 1,233 s each on 16 vCPUs (AMD EPYC, Intel Xeon).", "r²SCAN+rVV10 elastic constants in VASP, 6 runs (99 atoms): 1,089 to 2,012 s each on 16 vCPUs (AMD EPYC, Intel Xeon).", "HSE06 levels in VASP, 4 runs (99 atoms): 170 to 294 s each on 16 vCPUs (AMD EPYC, Intel Xeon).", "r²SCAN optical spectrum in VASP, 4 runs (99 atoms): 529 to 1,361 s each on 16 vCPUs (AMD EPYC, Intel Xeon)."]}